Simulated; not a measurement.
{"capacitor": "A film of wurtzite Zn₀.₆₇Mg₀.₃₃O (0001), 8 cation planes thick, at the polar bulk's lattice, between N-ended MoN(0001) electrodes", "model": "It's a periodic stack at 0 K, which starts as one domain with abrupt, coherent interfaces, though the search may move their outermost anions. One slab of the electrode joins the film's top to the next image's bottom, which shorts the capacitor. The cell's area is 27.2 Å², each plane has 3 of the film's cations, and the electrodes are strained onto it. The alloy is one ordered arrangement, with the same composition in every layer, and its rarer cations in zigzag chains of neighbours across the film, so its gap can differ from a random alloy's. Unless a change is named, the film starts stoichiometric, in whole bilayers. Polarisation is counted from the flat, layered form's, so it points to the metal-polar face.", "method": "Plane-wave PAW DFT in VASP 6.6.1 at 520 eV, with 6 irreducible k-points, Gaussian smearing of 0.15 eV and no spin. For each face the learned potential PET-MAD proposed structures, from a basin-hopping search of the registry and the outermost atoms' places, at one orientation of the electrode. Where it found several low ones, they were ranked by three DFT steps each, in a film of 6 cation planes whose middle was held as in the bulk. The whole stack's atoms and its third cell vector were then relaxed in r²SCAN+rVV10, with PET-MAD proposing the steps. Every other method is a single point on that structure. A barrier is the distance from the Fermi level to the film's band edge, extrapolated to its outermost cations along the straight line of the electrostatic potential at its middle's atoms, whose slope is the field. In a polar (001) fluorite that line is fitted with a tail from each face, which falls to 31% a plane, so its field is the one that the middle would have without the faces' distortions. r²SCAN+rVV10's edges are those of a crystal that repeats the film's middle, on a Γ-centred mesh and without spin–orbit coupling. Each other method's edges are those, moved by its difference from r²SCAN+rVV10 in the bulk. r²SCAN+rVV10, PBEsol, LDA and RPBE, whose gaps are too small, are each self-consistent in the whole stack. The values with HSE06's edges keep r²SCAN+rVV10's potential and Fermi level in the stack. The polarisation is the Berry phase of the crystal that repeats the middle, and the displacement field adds the electrons' response to the film's field, by PBEsol's optical permittivity. A layer's offset is null where it lacks a fifth or more of the bulk's anions. A contact is a pair within 1.2 times the sum of its covalent radii, and isn't a bond where anions lie between two metals.", "known_errors": "These ideal interfaces miss our marks against measured ones, which are rough, oxidised and full of defects. Our 52 barriers with HSE06's edges are a mean of 0.6 eV (28%) off, counting three that we couldn't calculate as wholly wrong, and their changes between electrodes 0.47 eV (94%), with 71% of signs right. In GaN the Fermi level always came out too near the valence band, by up to 1.2 eV. In our own tests, HSE06 in the whole stack differed from its edges alone by a mean of 0.15 eV, and by up to 0.7 (25%). An electrode twice as thick moved two stacks' barriers by up to 0.07 eV (3%), and Quantum ESPRESSO matched VASP's PBEsol barriers to a mean of 0.01 eV (under 1%). The barriers' changes on switching also miss our mark. Eight are a mean of 0.7 eV (130%) from measured ones, which is worse than guessing no change. SrRuO₃'s screening length on BaTiO₃ is 2.1 and 3.4 times two measured ones. An electrode twice as thick moved two stacks' changes by 0.05 eV (14 and 10%). Faces of nearly the same energy can have very different barriers, and the search can miss a lower one. Between HfO₂, Hf₀.₅Zr₀.₅O₂ and ZrO₂ on one electrode, beyond the usual shift between those films, 30% of the barriers differed by over 0.25 eV (14% of their mean), and the worst by 2.5 eV, which can reverse the change on switching. So such a difference may come from the face that was found, and not from the film or electrode.", "numerical_checks": "The relaxation took 23 DFT points, and left a largest force of 0.025 eV/Å. A single point with spin ended with no moment over 0.05 µB. A finer k-mesh moves PBEsol's barriers by up to 0.027 eV (1.7% of its gap), and the voltage across the film from -0.521 to -0.555 V (by 7%).", "doubts": ["Some of these results are doubtful; see the notes after them."], "the_film's_bulk": {"lattice": "stress-free", "atoms_in_its_cell": 12, "that_cell's_r²SCAN+rVV10_edges_A": [5.607, 5.609, 5.167], "angles_deg": [90.0, 90.0, 120.0], "gaps_eV": {"r²SCAN+rVV10": 2.15, "PBEsol": 1.62, "LDA": 1.66, "RPBE": 1.83, "HSE06": 3.45}, "the_polar_phase's_r²SCAN+rVV10_polarisation_across_the_film_uC_per_cm2": 82.8, "its_PBEsol_optical_permittivity": 4.1}, "the_electrodes": {"crystal": "NiAs-type MoN", "face": "N-ended MoN(0001)", "r²SCAN+rVV10_bulk_a_b_c_A": [2.852, 2.852, 5.681], "principal_strains_to_fit_the_film_percent": [-1.7, -1.7], "atomic_planes": 7, "atoms_in_its_first_plane": {"N": 4}}, "on_switching": {"about": "The downward state is the upward one inverted. Each polarity has its own lowest interfaces, so these include any change in their bonding or registry, which a real electrode may not follow. The effective screening length is ε₀ times the barrier's change over the displacement field's, and is negative where that bonding outweighs the imperfect screening.", "either_electrode": {"electron_barrier_with_the_polarisation_pointing_away_less_towards_it_eV": {"r²SCAN+rVV10": 0.51, "PBEsol": 0.52, "LDA": 0.54, "RPBE": 0.49, "the_methods_agree_in_sign": "yes", "PBEsol_on_a_finer_k-mesh": 0.56}, "r²SCAN+rVV10_effective_screening_length_A": 0.028}}, "polarised_upwards": {"outcome": "It stays polar, with 97% of the bulk's polarisation across its middle.", "between_the_outermost_cation_planes_A": 18.06, "barriers_at_the_bottom_and_top_eV": {"HSE06's edges on r²SCAN+rVV10's line-up": {"for_electrons": [2.64, 2.13], "for_holes": [0.84, 1.34]}, "r²SCAN+rVV10": {"for_electrons": [2.24, 1.74], "for_holes": [-0.08, 0.43]}, "PBEsol": {"for_electrons": [1.73, 1.2], "for_holes": [-0.09, 0.43]}, "LDA": {"for_electrons": [1.77, 1.23], "for_holes": [-0.09, 0.45]}, "RPBE": {"for_electrons": [1.92, 1.43], "for_holes": [-0.07, 0.42]}, "PBEsol_on_a_finer_k-mesh": {"for_electrons": [1.73, 1.18], "for_holes": [-0.09, 0.46]}}, "upward_field_in_the_film_MV_per_cm": {"r²SCAN+rVV10": -2.8, "PBEsol": -2.9, "LDA": -3.0, "RPBE": -2.7}, "r²SCAN+rVV10_in_the_middle": {"upward_polarisation_of_its_structure_at_no_field_uC_per_cm2": 80.3, "upward_displacement_field_uC_per_cm2": 79.3, "strain_across_the_film_percent": -0.3}, "r²SCAN+rVV10_cation_planes_from_the_bottom": {"height_A": [0.0, 2.54, 5.12, 7.7, 10.28, 12.86, 15.43, 18.06], "cations'_offset_above_their_layer's_anions_A": [0.15, 0.49, 0.57, 0.59, 0.59, 0.59, 0.6, 0.66], "that_offset_in_the_bulk_A": [0.61, 0.61, 0.61, 0.61, 0.61, 0.61, 0.61, 0.61], "states_at_the_Fermi_level_per_eV_and_cation": [0.24, 0.38, 0.094, 0.027, 0.0091, 0.0072, 0.021, 0.033], "cations'_mean_Bader_charge_e": [1.46, 1.44, 1.41, 1.41, 1.41, 1.41, 1.41, 1.43]}, "r²SCAN+rVV10_interfaces": {"bottom": {"outermost_cations_to_the_electrode's_first_plane_A": 2.18, "that_plane's_buckling_A": 0.07, "outermost_non-metals'_heights_beyond_those_cations_A": {"O": [-0.24, -0.08, 0.76]}, "contacts_from_the_film_to_the_electrode": [{"pair": "O–N", "per_nm2": 3.7, "shortest_and_mean_A": [1.38, 1.38]}, {"pair": "Zn–N", "per_nm2": 3.7, "shortest_and_mean_A": [2.26, 2.26]}, {"pair": "Mg–N", "per_nm2": 3.7, "shortest_and_mean_A": [2.41, 2.41]}], "Bader_charge_of_the_electrode's_nearer_half_e_per_nm2": -1.42, "outermost_non-metals'_mean_Bader_charges_e": {"O": -1.14}, "search": "PET-MAD relaxed 192 structures, and DFT tried 2. In J/m² over the chosen one they had 0.00, 0.15 in r²SCAN+rVV10, roughly, and 0.00, 0.25 on PET-MAD."}, "top": {"outermost_cations_to_the_electrode's_first_plane_A": 1.91, "that_plane's_buckling_A": 0.04, "outermost_non-metals'_heights_beyond_those_cations_A": {"O": [-0.68, -0.67, -0.63]}, "contacts_from_the_film_to_the_electrode": [{"pair": "Zn–N", "per_nm2": 7.3, "shortest_and_mean_A": [2.09, 2.1]}, {"pair": "Mg–N", "per_nm2": 7.3, "shortest_and_mean_A": [2.27, 2.27]}, {"pair": "Mg–Mo", "per_nm2": 3.7, "shortest_and_mean_A": [3.17, 3.17]}, {"pair": "Zn–Mo", "per_nm2": 3.7, "shortest_and_mean_A": [3.29, 3.29]}], "Bader_charge_of_the_electrode's_nearer_half_e_per_nm2": -4.39, "outermost_non-metals'_mean_Bader_charges_e": {"O": -1.36}, "search": "Of 192 structures relaxed on PET-MAD, no other was distinct and low enough to try in DFT."}}, "r²SCAN+rVV10_structure": {"formula": "O24Mg8Zn16N16Mo12", "cell_A": [[5.607, 0.0, 0.0], [-2.804, 4.858, 0.0], [2.057, 0.408, 30.387]], "atoms_x_y_z_A": "N 1.87 1.65 -4.90; N 0.47 4.09 -4.87; N 3.25 4.07 -4.83; N -0.94 1.66 -4.77; Mo 1.86 0.03 -3.44; Mo 0.49 2.47 -3.43; Mo 3.24 2.48 -3.41; Mo 4.66 0.01 -3.41; N 1.88 1.65 -2.20; N 0.44 4.06 -2.20; N -2.34 4.10 -2.19; N -0.94 1.66 -2.14; O -0.92 1.68 -0.76; Zn 0.07 3.39 -0.07; Mg 0.04 0.06 0.03; Zn 2.76 1.67 0.04; O 1.91 3.30 0.08; O 1.89 0.05 0.24; O -0.01 3.16 2.02; O -0.05 0.10 2.07; O 2.91 1.68 2.09; Mg 1.89 0.01 2.41; Zn 1.87 3.28 2.48; Zn -0.91 1.66 2.75; O 1.87 0.01 4.45; O 1.87 3.26 4.51; O -0.92 1.64 4.69; Zn 2.76 1.63 5.11; Mg -2.77 4.85 5.13; Zn 0.02 3.31 5.13; O 0.05 0.01 7.11; O 2.80 1.63 7.11; O 0.02 3.29 7.12; Zn -0.91 1.64 7.65; Zn 1.89 3.26 7.70; Mg 1.90 0.03 7.74; O -0.92 1.65 9.66; O 1.88 3.28 9.69; O 1.86 0.04 9.71; Zn 0.00 3.26 10.27; Zn 2.82 1.66 10.27; Mg -0.01 0.04 10.30; O 0.01 3.28 12.26; O 2.82 1.66 12.26; O 0.02 0.04 12.27; Mg 1.90 0.04 12.85; Zn 1.88 3.27 12.86; Zn -0.92 1.66 12.87; O 1.88 0.04 14.81; O 1.88 3.27 14.84; O -0.93 1.64 14.85; Mg 0.02 0.02 15.42; Zn 0.00 3.28 15.43; Zn 2.81 1.65 15.45; O 0.04 0.02 17.39; O -0.03 3.29 17.40; O 2.81 1.66 17.44; Zn -0.90 1.64 18.00; Zn 1.85 3.30 18.02; Mg 1.87 0.03 18.18; N 1.14 3.67 19.96; N -0.30 1.27 19.97; N -1.68 3.69 19.97; N 2.49 1.22 20.00; Mo 3.91 0.43 21.20; Mo 2.53 2.86 21.20; Mo -0.29 2.87 21.21; Mo 1.10 0.44 21.23; N 1.12 3.66 22.58; N 2.52 1.25 22.62; N -0.31 1.24 22.65; N -1.69 3.68 22.69; Mo 3.85 0.35 24.07; Mo -0.18 2.87 24.09; Mo 2.42 2.85 24.09; Mo 1.17 0.53 24.10"}}, "notes_on_the_results": {"doubts": ["In this stack, the bottom electrode's plane 1, counted from the film, slid over the next by 1.6 Å, out of its crystal's stacking.", "In this stack, the top electrode's plane 1, counted from the film, slid over the next by 1.6 Å, out of its crystal's stacking.", "In this stack, in r²SCAN+rVV10 a band edge at a face is past the Fermi level, so carriers have spilled into the film and fill its middle. "]}, "run_times": ["r²SCAN+rVV10 relaxation of the film's bulk crystal in VASP (12 atoms): 1,563 s on 32 vCPUs (AMD EPYC).", "r²SCAN+rVV10, PBEsol, LDA, RPBE, TASK band edges of the film's bulk crystal in VASP (12 atoms): 233 s on 32 vCPUs (AMD EPYC).", "HSE06 band edges of the film's bulk crystal in VASP (12 atoms): 1,247 s on 32 vCPUs (AMD EPYC).", "r²SCAN+rVV10 Berry phases and PBEsol optical permittivity of the film's bulk crystal in VASP (12 atoms): 594 s on 32 vCPUs (AMD EPYC).", "r²SCAN+rVV10 relaxation of an electrode's bulk crystal in VASP (4 atoms): 337 s on 16 vCPUs (Intel Xeon).", "search for an interface's structure with the learned potential PET-MAD, 2 runs (52 atoms): 275 to 276 s each on 32 vCPUs (AMD EPYC, Intel Xeon).", "first relaxation of a capacitor with the learned potential PET-MAD, 3 runs (64 to 76 atoms): 31 to 32 s each on 8 vCPUs (AMD EPYC).", "r²SCAN+rVV10 relaxation of a capacitor in VASP, with steps from PET-MAD, 5 runs (64 to 76 atoms): 1,182 to 3,387 s each on 32 vCPUs (AMD EPYC, Intel Xeon).", "r²SCAN+rVV10 single point of a capacitor in VASP, with Bader charges by critic2 (76 atoms): 656 s on 32 vCPUs (AMD EPYC).", "PBEsol, LDA, RPBE single points of a capacitor in VASP (76 atoms): 424 s on 32 vCPUs (AMD EPYC).", "PBEsol single point of a capacitor in VASP (76 atoms): 394 s on 32 vCPUs (AMD EPYC).", "r²SCAN+rVV10 single point of a capacitor with spin in VASP (76 atoms): 1,274 s on 32 vCPUs (AMD EPYC).", "r²SCAN+rVV10 band edges and Berry phase of a crystal that repeats the film's middle in VASP (12 atoms): 79 s on 32 vCPUs (AMD EPYC)."]}